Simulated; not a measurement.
{"formula": "RbLiNpSe3", "space_group": "Cmcm", "property": "refractive index and optical absorption", "method": {"name": "r²SCAN+rVV10 by independent particles, moved to HSE06's gap, without excitons, local fields, phonons or spin–orbit coupling", "program": "dft", "known_error": "We have no test on magnets, and in our tests on 54 other crystals with direct gaps over 1.2 eV, it missed the refractive index measured below the gap by 3% on average."}, "notes": ["Spin–orbit coupling, which is left out, splits a partly filled f shell, and may change the gap and this spectrum markedly.", "The onsets share the error of HSE06's gap. We have no test on such magnets, and in our tests on four magnetic dioxides of actinides HSE06 missed the measured gap by 0.3 eV on average.", "The remaining notes are on the crystal's structure and ground state.", "A partly filled 5f shell has several states in r²SCAN, and a calculation can end in one that is up to 0.1 eV per atom above the lowest, with another gap and another ranking of the magnetic orders.", "The ground state's moments on neptunium are the spins alone, without the orbital moments that spin–orbit coupling brings. The real moments on neptunium, and their order, may be quite different, or they may vanish.", "r²SCAN puts the filled 5f levels of neptunium too high and the empty ones too low, so the real gap may be much wider than r²SCAN's.", "With spin–orbit coupling a gap in r²SCAN+rVV10 is usually too narrow, so it needn't be nearer the real one than the gap without.", "r²SCAN+rVV10 can choose the wrong magnetic order, or give one to a crystal that really has none."], "caution": "Some of these results are doubtful; see the notes after them.", "structure": {"cell": {"a": 4.231, "b": 14.527, "c": 10.908}, "sites": [["Rb", "4c", 0, 0.2592, 0.25], ["Li", "4c", 0, 0.5392, 0.25], ["Np", "4a", 0, 0, 0], ["Se", "4c", 0, 0.9458, 0.25], ["Se", "8f", 0, 0.3754, 0.5502]], "relaxed_in": "r²SCAN+rVV10", "starting_structure": "a calculated one from the Open Quantum Materials Database"}, "values": {"refractive_index_at_long_wavelengths": 2.33, "electronic_permittivity": 5.43, "refractive_index_at_589_nm": 2.63, "refractive_index_at_589_nm_by_polarisation": {"along a": 2.84, "along b": 2.31, "along c": 2.69}, "birefringence_at_long_wavelengths": 0.277, "birefringence_at_589_nm": 0.536, "abbe_number": null, "onset_of_direct_absorption_at_1_per_μm_eV": 2.15, "onset_above_band_gap_eV": 0.17, "onset_of_direct_absorption_at_10_per_μm_eV": 2.72, "direct_absorption_at_589_nm_per_μm": 0.67, "efficiency_of_an_ideal_solar_cell_0.5_μm_thick_by_direct_absorption_percent": 19.1}, "ground_state": {"method": "r²SCAN+rVV10", "program": "dft", "energy_above_hull_meV_per_atom": 0, "magnetic_order": "antiferromagnetic", "kind_of_order_is_decided_in_this_method": false}, "notes_on_the_results": {"notes": ["Every transition is moved up by 1.12 eV, which makes the least direct gap 1.98 eV, as in HSE06. That is also its band gap.", "The transition across r²SCAN+rVV10's least direct gap is forbidden or nearly so: its Kane energy 2|p|²/m is under 0.01 eV. The first transition at that point whose mean Kane energy is 1 eV or more lies 1.60 eV higher.", "Some polarisation reaches 1 per μm at 2.04 eV, and at 2.29 eV all of them do, a spread of 0.26 eV. By axis, it is first reached at 2.04 eV along a, 2.29 eV along b and 2.20 eV along c.", "Up to 9 eV, the mean ε₂, smoothed by 0.1 eV, has peaks of 2.5 at 3.2 eV, 5.9 at 5.2 eV and 5.9 at 6.2 eV.", "Light of 589 nm lies above the direct gap, so the index there is the real part of a complex one, which we haven't tested and which can change fast with the wavelength. The mean index rises by 0.1059 from 656 to 486 nm, for an Abbe number of 15.4, which doesn't count, since the crystal absorbs at or near those wavelengths.", "Sunlight (AM1.5G) offers 15.1 mA/cm² above the band gap of 1.98 eV, of which a film 500 nm thick on a mirror, with no reflection at its front, absorbs 12.4. With only the radiative loss of a perfect absorber with that gap, a film's efficiency would be 19.1%. That is as uncertain as the absorption near the edge.", "The shift exceeds the gap that it corrects, so the strength of the absorption near the edge is uncertain. Where that absorption is strong, the index is uncertain too, even at long wavelengths. In a magnet one shift for all transitions is crude, and those within an ion's own shell, which colour many such crystals, are missing. With Np, spin–orbit coupling could lower the edge by anything from almost nothing to about 1.2 eV, and no value from this spectrum is corrected for that. If p, d or f levels of Np form a band edge, spin–orbit coupling mixes them, which can brighten a weak or forbidden transition, though not one that parity forbids, and can shrink the spread between polarisations. r²SCAN+rVV10 misplaces the f levels of Np, so the transitions from or to them are unreliable.", "The remaining notes are on the crystal's structure and ground state.", "The magnetic order is undecided, since the lowest states are too close to rank with confidence.", "The ground state's band edges weren't searched for again with spin–orbit coupling, so its gap with that may be too wide."]}, "run_times": {"this_property": ["HSE06 single point with band energies, 2 runs (24 atoms, 12 k-points, bands at 5 k-points, spin-polarised): 21 to 59 min each on 32 vCPUs (Intel Xeon).", "PBEsol+U single point, 2 runs (24 atoms, 6 k-points, spin-polarised): 48 s to 14 min each on 4 vCPUs (Intel Xeon).", "PBEsol+U search for the lowest filling of the orbitals (24 atoms, 6 k-points, spin-polarised, light settings): 14 min on 4 vCPUs (Intel Xeon).", "r²SCAN+rVV10 single point with independent-particle optics, 2 runs (24 atoms, 56 k-points, spin-polarised): 10 min (1 k-point for the optics, 85 empty bands) and 92 min (167 empty bands, k·p interpolation between the k-points) on 16 vCPUs (Intel Xeon).", "Together these used 72 vCPU-hours."]}}